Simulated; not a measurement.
{"formula": "SrLaNiTaO6", "space_group": "F-43m", "property": "magnetic ground state among collinear orders", "method": {"name": "r²SCAN+U (U = 2.4 eV on Ni)", "program": "dft", "known_error": "On oxides and halides with a U in our tests, it told rightly whether a magnet has a net moment or is an antiferromagnet in 158 of 184, missed measured ordered moments by 0.3 μB on average, and gave an order to 10 of 11 that really have none. Its competing phases and elements may have used any of our builds. Put on one zero, their energies agreed within 0.13 meV per atom in nine of ten, but about one magnetic run in fifty ended in another state."}, "notes": ["The moments are spins alone, and a site's is that within a sphere whose radius is about 0.4 of its atom's shortest bond.", "The values with spin–orbit coupling rest on a further run, with no atom moved and the spins started along c. All the others leave it out.", "In our tests on oxides of divalent Mn or Ni, the gap in r²SCAN with a U was mostly too narrow, by up to 1.8 eV."], "caution": "Some of these results are doubtful; see the notes after them.", "values": {"magnetic_order": "antiferromagnetic", "kind_of_order_is_decided_in_this_method": true, "net_moment_μB_per_formula_unit": 0.0, "site_moments_μB": {"Ni": [1.7, -1.7], "O": [0.04, -0.04]}, "with_spin_orbit": {"sizes_of_spin_moments_μB": {"Ni": 1.69}}, "without_it_on_the_same_k_points": {"sizes_of_spin_moments_μB": {"Ni": 1.7}}, "list_of_orders": [{"order": "the ground state's order (spins opposed in half of the Ni–Ni pairs at 5.62 Å)", "energy_meV_per_magnetic_atom": -12.4}, {"order": "spins opposed in 2/3 of the Ni–Ni pairs at 5.62 Å", "energy_meV_per_magnetic_atom": -0.4}, {"order": "parallel spins", "energy_meV_per_magnetic_atom": 0}, {"order": "no moments", "energy_meV_per_magnetic_atom": 2483}]}, "structure": {"cell": {"a": 7.948}, "sites": [["Sr", "4a", 0, 0, 0], ["La", "4b", 0.5, 0.5, 0.5], ["Ni", "4c", 0.25, 0.25, 0.25], ["Ta", "4d", 0.75, 0.75, 0.75], ["O", "24g", 0.5032, 0.25, 0.25]], "relaxed_in": "r²SCAN+U (U = 2.4 eV on Ni)", "starting_structure": "a calculated one from the Alexandria database"}, "ground_state": {"method": "r²SCAN+U", "program": "dft", "energy_above_hull_meV_per_atom": 49}, "notes_on_the_results": {"notes": ["By their coarse meshes of k-points, the list's energies can be several meV off.", "Another structure of this formula, one from the Materials Project in space group Cm, lies 33 meV per atom below the crystal.", "Spins are opposed in half of the Ni–Ni pairs at 5.62 Å and in all at 7.95 Å. The spins form alternating (111) layers, 4.6 Å apart.", "This is the lowest state found from four collinear starts. The list's distances and energies, per Ni, are from rougher runs with fewer k-points, on the structure relaxed from parallel spins. With the full k-points, and relaxed only where that promised a gain, this state lies 12.4 meV per Ni below parallel spins. Relaxing this order promised next to no gain, so its structure is the one to which the parallel start relaxed. In the list, the state at +2483 is a metal."]}}